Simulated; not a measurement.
{"material": "amorphous La₀.₇B₀.₃O₁.₅ on GaAs", "family": "amorphous insulators on silicon, germanium and other cubic channels", "design": {"channel": "GaAs", "host": "La", "guest": "B", "share": 0.3, "nitrogen": 0}, "what": "one periodic stack of amorphous La₀.₇B₀.₃O₁.₅ and GaAs(001), with two interfaces", "formula": "Ga48La35As40B15O87", "method": "A stack is periodic, with two abrupt interfaces on GaAs(001), and has no native oxide, interlayer, hydrogen or fixed charge. Both of the channel's faces end in Ga. The insulator has just enough extra anions to take the electrons of the faces' cut bonds. The insulator was melted and quenched between the faces by the learned potential PET-MAD, with every mass set to 25 u, under restraints that keep the channel whole, its back bonds free of anions, the anions apart and the film unpolarised. Then r²SCAN relaxed it for up to about eight steps at one k-point, with the channel's inner planes held, and lined up the two sides by the potentials at their atoms. The insulator's edges are medians over 6 cells of the glass alone, which PET-MAD quenched and r²SCAN relaxed. They are from PBE0 with 1/ε∞ of exact exchange, in one snapshot of PET-MAD's zero-point and 300 K vibrations. The channel's edges are HSE06's at r²SCAN's lattice, with the valence edge raised as spin–orbit coupling raises r²SCAN's. The code is our DFT code, but for the channel's lattice and spin–orbit shift and the glass's ε∞, which are VASP's.", "check_against_measurements": {"summary": "This method failed its check, against internal photoemission from one group on 12 channels and photoemission from seven groups on silicon. Between channels, a change in the insulator's conduction edge over the channel's valence edge was 0.68 eV off (root mean square), where 0.5 was allowed and predicting no change gives 0.70. A change of insulator was 0.69 eV off for electrons, against 0.64, and 0.87 for holes, against 0.92. Without silica, both were about twice as far off as predicting no change. Against internal photoemission, the conduction edges of insulators other than silica lay 0.5 eV too low on silicon, on average, and 0.5 eV too high on germanium. Barriers for holes were 0.7 eV too high on average, and Al₂O₃'s and HfO₂'s on silicon 0.9 to 2.3 eV too high. Nine of the alloy channels weren't compared, SiGe among them. The channel's gap, which the barrier for electrons subtracts, is unchecked, as are the density, the permittivity and the bonds.", "properties": {}}, "caveats": ["The potential feels no long-range field, and it sets where the ions near the interface end up, and so the interface's dipole. Melting eight pairs again in r²SCAN moved their mean barriers by up to 0.7 eV, and the standard errors leave that out.", "A stack has a gap if r²SCAN gives it over 0.3 eV at its one k-point. The others are averaged in, and the mean is unsound if they are the majority.", "By our own rule, a cell is partly crystallised if its cations' strongest Bragg peak is over half a perfect crystal's. Glassy ones have 0.15 to 0.4 of it, and some lie between.", "The hybrid's gaps of these glasses can miss those of real films by about 2 eV either way. Silica's is 9.9 eV against a measured 8.9 (Afanas'ev and Stesmans, 2000)."], "against_photoemission": "This very pair wasn't compared. In the check's AlLaO₃ on GaAs, the insulator's conduction edge over the channel's valence edge is 0.48 eV above one group's measured value, and the barrier for holes is 0.13 eV below what follows from that group's gap of the insulator. This design may miss by another amount.", "this_stack": {"electron_barrier_ev": 2.523, "hole_barrier_ev": 2.247, "r2scan_gap_at_one_k_point_ev": 1.84}, "mean_of_all_stacks": {"electron_barrier_ev": 2.252, "hole_barrier_ev": 2.517, "percent_with_a_gap": 100.0}, "partly_crystallised": false, "strongest_bragg_peak_of_the_cations": 0.212, "mean_atom_of_the_channel_faces": {"bonds_to_insulator_anions": 2.0, "bonds_to_insulator_cations": 0.0, "bonds_along_the_face": 0.0, "share_with_under_four_bonds": 0.0}, "largest_force_left_ev_angstrom": 0.26, "quench_ps": 13.8, "structure_from_learned_potential": {"lattice_angstrom": [[11.336, 0.0, 0.0], [0.0, 11.336, 0.0], [0.0, 0.0, 32.566]], "sites_fractional": [["Ga", 0.9813, 0.9835, 0.4319], ["Ga", 0.2596, 0.2846, 0.4472], ["Ga", 0.9759, 0.4936, 0.4349], ["Ga", 0.29, 0.7745, 0.4389], ["Ga", 0.4839, 0.992, 0.4356], ["Ga", 0.771, 0.2633, 0.4351], ["Ga", 0.4901, 0.4819, 0.4387], ["Ga", 0.7556, 0.7667, 0.4295], ["As", 0.1271, 0.3826, 0.3964], ["As", 0.3649, 0.1362, 0.3978], ["As", 0.1329, 0.8713, 0.3955], ["As", 0.3821, 0.6248, 0.3946], ["As", 0.6222, 0.368, 0.394], ["As", 0.8822, 0.1319, 0.39], ["As", 0.6171, 0.8816, 0.3897], ["As", 0.8696, 0.6257, 0.3901], ["Ga", 0.0076, 0.2563, 0.3481], ["Ga", 0.2501, 0.0041, 0.3506], ["Ga", 0.0039, 0.7517, 0.349], ["Ga", 0.2509, 0.5044, 0.3497], ["Ga", 0.4949, 0.2454, 0.3496], ["Ga", 0.7503, 0.0031, 0.3479], ["Ga", 0.5002, 0.7493, 0.3476], ["Ga", 0.7459, 0.4968, 0.3482], ["As", 0.125, 0.125, 0.3046], ["As", 0.375, 0.375, 0.3046], ["As", 0.125, 0.625, 0.3046], ["As", 0.375, 0.875, 0.3046], ["As", 0.625, 0.125, 0.3046], ["As", 0.875, 0.375, 0.3046], ["As", 0.625, 0.625, 0.3046], ["As", 0.875, 0.875, 0.3046], ["Ga", 0.0, 0.0, 0.2611], ["Ga", 0.25, 0.25, 0.2611], ["Ga", 0.0, 0.5, 0.2611], ["Ga", 0.25, 0.75, 0.2611], ["Ga", 0.5, 0.0, 0.2611], ["Ga", 0.75, 0.25, 0.2611], ["Ga", 0.5, 0.5, 0.2611], ["Ga", 0.75, 0.75, 0.2611], ["As", 0.125, 0.375, 0.2176], ["As", 0.375, 0.125, 0.2176], ["As", 0.125, 0.875, 0.2176], ["As", 0.375, 0.625, 0.2176], ["As", 0.625, 0.375, 0.2176], ["As", 0.875, 0.125, 0.2176], ["As", 0.625, 0.875, 0.2176], ["As", 0.875, 0.625, 0.2176], ["Ga", 0.0, 0.25, 0.1741], ["Ga", 0.25, 0.0, 0.1741], ["Ga", 0.0, 0.75, 0.1741], ["Ga", 0.25, 0.5, 0.1741], ["Ga", 0.5, 0.25, 0.1741], ["Ga", 0.75, 0.0, 0.1741], ["Ga", 0.5, 0.75, 0.1741], ["Ga", 0.75, 0.5, 0.1741], ["As", 0.125, 0.125, 0.1305], ["As", 0.375, 0.375, 0.1305], ["As", 0.125, 0.625, 0.1305], ["As", 0.375, 0.875, 0.1305], ["As", 0.625, 0.125, 0.1305], ["As", 0.875, 0.375, 0.1305], ["As", 0.625, 0.625, 0.1305], ["As", 0.875, 0.875, 0.1305], ["Ga", 0.0007, 0.9946, 0.0876], ["Ga", 0.2525, 0.2515, 0.0851], ["Ga", 0.0037, 0.498, 0.086], ["Ga", 0.2543, 0.7497, 0.0863], ["Ga", 0.4938, 0.0045, 0.0863], ["Ga", 0.7534, 0.246, 0.0878], ["Ga", 0.5049, 0.4954, 0.087], ["Ga", 0.7533, 0.7466, 0.0853], ["As", 0.1298, 0.3774, 0.0407], ["As", 0.3701, 0.1264, 0.0368], ["As", 0.1272, 0.8798, 0.0416], ["As", 0.3815, 0.6202, 0.0446], ["As", 0.6357, 0.3691, 0.0426], ["As", 0.8753, 0.1162, 0.044], ["As", 0.6252, 0.8809, 0.0451], ["As", 0.8808, 0.6148, 0.0379], ["Ga", 0.9983, 0.2451, 0.0028], ["Ga", 0.2047, 0.0357, 0.9947], ["Ga", 0.0379, 0.7223, 0.0014], ["Ga", 0.2489, 0.5137, 0.9973], ["Ga", 0.5318, 0.2262, 0.9988], ["Ga", 0.7309, 0.0139, 0.0001], ["Ga", 0.514, 0.7456, 0.0044], ["Ga", 0.7882, 0.452, 0.9953], ["La", 0.0056, 0.7253, 0.8205], ["La", 0.75, 0.6751, 0.6332], ["B", 0.2421, 0.7841, 0.79], ["O", 0.2225, 0.9929, 0.5452], ["La", 0.3468, 0.5778, 0.5254], ["O", 0.5728, 0.2109, 0.6359], ["O", 0.6287, 0.8293, 0.6659], ["O", 0.5866, 0.3574, 0.711], ["O", 0.5343, 0.6396, 0.6752], ["O", 0.6388, 0.662, 0.982], ["O", 0.1572, 0.6378, 0.9774], ["O", 0.7568, 0.1854, 0.4853], ["La", 0.9725, 0.2276, 0.5015], ["B", 0.5349, 0.7642, 0.6812], ["B", 0.7878, 0.8553, 0.8369], ["B", 0.926, 0.8378, 0.5846], ["La", 0.8967, 0.4063, 0.8103], ["O", 0.5559, 0.5324, 0.4869], ["O", 0.3844, 0.3782, 0.4671], ["O", 0.4218, 0.2193, 0.8291], ["La", 0.386, 0.2937, 0.8995], ["O", 0.8793, 0.3253, 0.9751], ["La", 0.6465, 0.5467, 0.7453], ["O", 0.3291, 0.486, 0.9492], ["La", 0.7802, 0.233, 0.706], ["O", 0.5506, 0.4231, 0.8748], ["O", 0.1549, 0.8702, 0.7875], ["O", 0.4205, 0.1543, 0.5474], ["La", 0.5187, 0.4194, 0.6478], ["O", 0.351, 0.8128, 0.8043], ["O", 0.6725, 0.899, 0.8405], ["O", 0.1413, 0.5476, 0.5408], ["La", 0.5739, 0.9321, 0.9078], ["O", 0.861, 0.3905, 0.4569], ["B", 0.8629, 0.9983, 0.9265], ["La", 0.9366, 0.3476, 0.6073], ["O", 0.4044, 0.1899, 0.6806], ["O", 0.3269, 0.7301, 0.5768], ["O", 0.6347, 0.9667, 0.5616], ["O", 0.7787, 0.9325, 0.9479], ["O", 0.6244, 0.1076, 0.9719], ["O", 0.3834, 0.8895, 0.462], ["O", 0.7352, 0.484, 0.9412], ["La", 0.6436, 0.9549, 0.7603], ["O", 0.9921, 0.344, 0.8774], ["O", 0.6618, 0.5249, 0.8218], ["O", 0.8165, 0.0641, 0.7407], ["O", 0.8911, 0.8268, 0.5448], ["O", 0.4083, 0.0331, 0.7543], ["La", 0.5457, 0.2469, 0.5075], ["O", 0.0811, 0.5164, 0.8487], ["O", 0.2141, 0.1736, 0.761], ["O", 0.9717, 0.3299, 0.6787], ["O", 0.4433, 0.8148, 0.702], ["B", 0.5995, 0.4602, 0.5636], ["La", 0.6778, 0.0095, 0.6273], ["O", 0.0039, 0.5736, 0.4846], ["O", 0.2067, 0.6703, 0.7806], ["O", 0.8406, 0.13, 0.6425], ["O", 0.7145, 0.7405, 0.4836], ["O", 0.3723, 0.6133, 0.87], ["O", 0.246, 0.9509, 0.947], ["O", 0.1869, 0.3812, 0.7603], ["O", 0.8591, 0.8844, 0.4434], ["O", 0.1012, 0.0672, 0.8348], ["La", 0.1895, 0.321, 0.6764], ["O", 0.8608, 0.8886, 0.8049], ["O", 0.3678, 0.9258, 0.8879], ["O", 0.1412, 0.5597, 0.6843], ["O", 0.9315, 0.5903, 0.7799], ["La", 0.2246, 0.1923, 0.5686], ["La", 0.3103, 0.9837, 0.6877], ["La", 0.1264, 0.6122, 0.616], ["La", 0.7592, 0.5542, 0.5061], ["O", 0.1918, 0.1308, 0.638], ["O", 0.8489, 0.1112, 0.9155], ["La", 0.1045, 0.8586, 0.5203], ["La", 0.3244, 0.6294, 0.71], ["La", 0.427, 0.9507, 0.5398], ["O", 0.6726, 0.3773, 0.5457], ["O", 0.9991, 0.0221, 0.487], ["O", 0.9732, 0.771, 0.9502], ["O", 0.5972, 0.1402, 0.8011], ["B", 0.522, 0.1688, 0.671], ["O", 0.9305, 0.5621, 0.6268], ["O", 0.9704, 0.9502, 0.9138], ["O", 0.9566, 0.4401, 0.538], ["O", 0.2638, 0.7579, 0.6466], ["O", 0.4368, 0.7751, 0.9559], ["O", 0.7765, 0.6004, 0.6939], ["O", 0.7337, 0.3491, 0.8521], ["La", 0.7532, 0.9528, 0.5039], ["O", 0.1759, 0.253, 0.4939], ["O", 0.0229, 0.2532, 0.7766], ["B", 0.1407, 0.2697, 0.7675], ["La", 0.0178, 0.0237, 0.6399], ["O", 0.8081, 0.3966, 0.748], ["B", 0.535, 0.1661, 0.8357], ["O", 0.0917, 0.7944, 0.8896], ["B", 0.0913, 0.4086, 0.8681], ["O", 0.3857, 0.9055, 0.6152], ["O", 0.0456, 0.8288, 0.5936], ["La", 0.4501, 0.2302, 0.7526], ["O", 0.4801, 0.4422, 0.5692], ["B", 0.2993, 0.9973, 0.9128], ["La", 0.0071, 0.0338, 0.7676], ["O", 0.6278, 0.7527, 0.7686], ["La", 0.2847, 0.5016, 0.8154], ["O", 0.606, 0.7301, 0.8978], ["B", 0.0375, 0.5177, 0.5214], ["O", 0.5563, 0.0436, 0.483], ["O", 0.0086, 0.1857, 0.5682], ["O", 0.5245, 0.315, 0.9511], ["O", 0.4353, 0.5485, 0.7704], ["O", 0.2008, 0.3544, 0.8712], ["La", 0.2717, 0.7211, 0.9196], ["O", 0.1391, 0.3811, 0.6121], ["O", 0.2815, 0.1119, 0.901], ["La", 0.955, 0.5211, 0.7105], ["O", 0.2458, 0.7169, 0.4893], ["La", 0.7192, 0.2764, 0.9192], ["La", 0.7814, 0.689, 0.9316], ["La", 0.5319, 0.7039, 0.8277], ["B", 0.3281, 0.799, 0.6133], ["La", 0.0651, 0.1534, 0.8942], ["O", 0.6555, 0.5618, 0.5778], ["O", 0.5905, 0.0999, 0.6972], ["O", 0.8504, 0.8666, 0.6166], ["La", 0.2936, 0.0234, 0.8164], ["O", 0.833, 0.7732, 0.8647], ["O", 0.0992, 0.1462, 0.9722], ["O", 0.0992, 0.9862, 0.7022], ["La", 0.5196, 0.5514, 0.9353], ["B", 0.0151, 0.8356, 0.9174], ["O", 0.5623, 0.1409, 0.8763], ["O", 0.3507, 0.45, 0.6742], ["B", 0.6462, 0.4332, 0.8485]]}, "structure_after_r2scan": {"lattice_angstrom": [[11.336, 0.0, 0.0], [0.0, 11.336, 0.0], [0.0, 0.0, 32.566]], "sites_fractional": [["Ga", 0.9796, 0.9829, 0.4318], ["Ga", 0.2592, 0.2788, 0.4461], ["Ga", 0.9754, 0.493, 0.4347], ["Ga", 0.2861, 0.7728, 0.4391], ["Ga", 0.4834, 0.9873, 0.4356], ["Ga", 0.7692, 0.2617, 0.434], ["Ga", 0.484, 0.4812, 0.439], ["Ga", 0.756, 0.766, 0.4287], ["As", 0.1266, 0.382, 0.3961], ["As", 0.3652, 0.1328, 0.3973], ["As", 0.1314, 0.8712, 0.3951], ["As", 0.3786, 0.6239, 0.3944], ["As", 0.6209, 0.3706, 0.3942], ["As", 0.8811, 0.1308, 0.3893], ["As", 0.6164, 0.8796, 0.3892], ["As", 0.8701, 0.6249, 0.3895], ["Ga", 0.0074, 0.2561, 0.3483], ["Ga", 0.2497, 0.0025, 0.3505], ["Ga", 0.0038, 0.7517, 0.349], ["Ga", 0.2501, 0.5036, 0.3497], ["Ga", 0.4947, 0.2454, 0.35], ["Ga", 0.7495, 0.0019, 0.348], ["Ga", 0.4985, 0.7474, 0.3478], ["Ga", 0.7456, 0.4963, 0.3482], ["As", 0.125, 0.125, 0.3046], ["As", 0.375, 0.375, 0.3046], ["As", 0.125, 0.625, 0.3046], ["As", 0.375, 0.875, 0.3046], ["As", 0.625, 0.125, 0.3046], ["As", 0.875, 0.375, 0.3046], ["As", 0.625, 0.625, 0.3046], ["As", 0.875, 0.875, 0.3046], ["Ga", 0.0, 0.0, 0.2611], ["Ga", 0.25, 0.25, 0.2611], ["Ga", 0.0, 0.5, 0.2611], ["Ga", 0.25, 0.75, 0.2611], ["Ga", 0.5, 0.0, 0.2611], ["Ga", 0.75, 0.25, 0.2611], ["Ga", 0.5, 0.5, 0.2611], ["Ga", 0.75, 0.75, 0.2611], ["As", 0.125, 0.375, 0.2176], ["As", 0.375, 0.125, 0.2176], ["As", 0.125, 0.875, 0.2176], ["As", 0.375, 0.625, 0.2176], ["As", 0.625, 0.375, 0.2176], ["As", 0.875, 0.125, 0.2176], ["As", 0.625, 0.875, 0.2176], ["As", 0.875, 0.625, 0.2176], ["Ga", 0.0, 0.25, 0.1741], ["Ga", 0.25, 0.0, 0.1741], ["Ga", 0.0, 0.75, 0.1741], ["Ga", 0.25, 0.5, 0.1741], ["Ga", 0.5, 0.25, 0.1741], ["Ga", 0.75, 0.0, 0.1741], ["Ga", 0.5, 0.75, 0.1741], ["Ga", 0.75, 0.5, 0.1741], ["As", 0.125, 0.125, 0.1305], ["As", 0.375, 0.375, 0.1305], ["As", 0.125, 0.625, 0.1305], ["As", 0.375, 0.875, 0.1305], ["As", 0.625, 0.125, 0.1305], ["As", 0.875, 0.375, 0.1305], ["As", 0.625, 0.625, 0.1305], ["As", 0.875, 0.875, 0.1305], ["Ga", 0.9996, 0.9956, 0.0877], ["Ga", 0.2522, 0.251, 0.0849], ["Ga", 0.0028, 0.4984, 0.0857], ["Ga", 0.2533, 0.7506, 0.0862], ["Ga", 0.4934, 0.0043, 0.0859], ["Ga", 0.7524, 0.2464, 0.0875], ["Ga", 0.5042, 0.4965, 0.0866], ["Ga", 0.7534, 0.7459, 0.085], ["As", 0.1284, 0.3767, 0.0409], ["As", 0.3671, 0.1237, 0.0367], ["As", 0.1244, 0.879, 0.0422], ["As", 0.3806, 0.623, 0.0446], ["As", 0.6334, 0.3692, 0.0426], ["As", 0.8726, 0.1149, 0.0442], ["As", 0.6249, 0.8797, 0.0452], ["As", 0.8772, 0.6135, 0.0379], ["Ga", 0.9948, 0.2444, 0.0032], ["Ga", 0.1987, 0.0334, 0.9948], ["Ga", 0.0328, 0.7233, 0.0016], ["Ga", 0.2466, 0.515, 0.9981], ["Ga", 0.5281, 0.2261, 0.9994], ["Ga", 0.7293, 0.0127, 0.9997], ["Ga", 0.5148, 0.7457, 0.0033], ["Ga", 0.7846, 0.4508, 0.9946], ["La", 0.9978, 0.72, 0.8174], ["La", 0.7409, 0.6612, 0.6317], ["B", 0.2356, 0.7791, 0.7907], ["O", 0.2207, 0.9869, 0.5467], ["La", 0.3466, 0.5796, 0.5271], ["O", 0.5793, 0.2096, 0.6407], ["O", 0.6354, 0.8185, 0.6709], ["O", 0.5701, 0.3451, 0.7184], ["O", 0.5308, 0.637, 0.6801], ["O", 0.6354, 0.6571, 0.9811], ["O", 0.1537, 0.6385, 0.9792], ["O", 0.754, 0.1832, 0.4838], ["La", 0.9709, 0.2282, 0.5004], ["B", 0.536, 0.7607, 0.686], ["B", 0.7821, 0.8497, 0.8361], ["B", 0.9217, 0.8318, 0.5859], ["La", 0.8894, 0.4055, 0.8096], ["O", 0.5386, 0.5401, 0.4875], ["O", 0.3883, 0.3657, 0.465], ["O", 0.4128, 0.2093, 0.8314], ["La", 0.3781, 0.2881, 0.8999], ["O", 0.8772, 0.3252, 0.9758], ["La", 0.64, 0.5343, 0.7452], ["O", 0.3244, 0.4897, 0.9498], ["La", 0.7666, 0.2332, 0.703], ["O", 0.5439, 0.4155, 0.8734], ["O", 0.148, 0.8652, 0.7885], ["O", 0.4167, 0.1499, 0.5473], ["La", 0.5281, 0.4189, 0.6511], ["O", 0.3445, 0.8066, 0.8052], ["O", 0.6665, 0.8909, 0.8405], ["O", 0.1322, 0.5572, 0.5424], ["La", 0.5643, 0.9206, 0.9088], ["O", 0.8606, 0.3882, 0.4554], ["B", 0.8576, 0.9937, 0.9264], ["La", 0.9365, 0.3442, 0.607], ["O", 0.4004, 0.1814, 0.6808], ["O", 0.3322, 0.7261, 0.5786], ["O", 0.6325, 0.9628, 0.5622], ["O", 0.7736, 0.9282, 0.948], ["O", 0.6234, 0.1102, 0.9736], ["O", 0.3814, 0.8865, 0.4612], ["O", 0.7326, 0.4796, 0.9404], ["La", 0.6469, 0.9519, 0.7612], ["O", 0.9841, 0.3424, 0.8766], ["O", 0.6608, 0.5138, 0.8209], ["O", 0.8149, 0.0713, 0.741], ["O", 0.8881, 0.829, 0.5456], ["O", 0.396, 0.0248, 0.7559], ["La", 0.5421, 0.2393, 0.5066], ["O", 0.0718, 0.5138, 0.8467], ["O", 0.2008, 0.1555, 0.7577], ["O", 0.9705, 0.3227, 0.6776], ["O", 0.4438, 0.8152, 0.7049], ["B", 0.5941, 0.4625, 0.5629], ["La", 0.6733, 0.9974, 0.6291], ["O", 0.0001, 0.5732, 0.4843], ["O", 0.2006, 0.6656, 0.7806], ["O", 0.8354, 0.1173, 0.6418], ["O", 0.7134, 0.7373, 0.4822], ["O", 0.3693, 0.6142, 0.8718], ["O", 0.2376, 0.9452, 0.9478], ["O", 0.2345, 0.3584, 0.763], ["O", 0.8576, 0.884, 0.443], ["O", 0.0943, 0.0715, 0.8343], ["La", 0.1906, 0.32, 0.676], ["O", 0.8525, 0.8864, 0.8038], ["O", 0.3579, 0.9226, 0.8883], ["O", 0.1349, 0.5462, 0.6868], ["O", 0.919, 0.5897, 0.7745], ["La", 0.2199, 0.186, 0.5687], ["La", 0.3088, 0.979, 0.6917], ["La", 0.127, 0.6111, 0.6177], ["La", 0.7529, 0.551, 0.5039], ["O", 0.1831, 0.131, 0.638], ["O", 0.8455, 0.1089, 0.9178], ["La", 0.0996, 0.8549, 0.521], ["La", 0.3221, 0.6246, 0.7111], ["La", 0.4254, 0.9455, 0.5411], ["O", 0.6625, 0.3792, 0.5431], ["O", 0.9978, 0.0217, 0.4867], ["O", 0.9708, 0.7698, 0.95], ["O", 0.585, 0.1251, 0.803], ["B", 0.5187, 0.1609, 0.6732], ["O", 0.9307, 0.5766, 0.6308], ["O", 0.9619, 0.9447, 0.9112], ["O", 0.9501, 0.4446, 0.5388], ["O", 0.2667, 0.7541, 0.6481], ["O", 0.4404, 0.786, 0.955], ["O", 0.7325, 0.4994, 0.674], ["O", 0.7269, 0.3368, 0.8515], ["La", 0.7516, 0.951, 0.5043], ["O", 0.1741, 0.2503, 0.4925], ["O", 0.038, 0.2781, 0.777], ["B", 0.1546, 0.2654, 0.7677], ["La", 0.0151, 0.0161, 0.6414], ["O", 0.805, 0.3873, 0.7477], ["B", 0.5256, 0.1546, 0.8376], ["O", 0.0875, 0.7888, 0.8886], ["B", 0.083, 0.4074, 0.8674], ["O", 0.3947, 0.8987, 0.6168], ["O", 0.0415, 0.8247, 0.5947], ["La", 0.4336, 0.227, 0.7548], ["O", 0.4776, 0.4468, 0.5725], ["B", 0.2902, 0.9933, 0.9136], ["La", 0.0057, 0.0376, 0.7672], ["O", 0.6312, 0.7424, 0.7671], ["La", 0.2829, 0.5019, 0.8174], ["O", 0.605, 0.7193, 0.897], ["B", 0.0314, 0.5225, 0.5224], ["O", 0.5555, 0.0362, 0.4832], ["O", 0.0039, 0.1875, 0.5668], ["O", 0.5167, 0.3131, 0.9516], ["O", 0.4365, 0.5509, 0.7731], ["O", 0.1935, 0.357, 0.8733], ["La", 0.2674, 0.7201, 0.9209], ["O", 0.135, 0.3813, 0.6115], ["O", 0.2722, 0.1086, 0.903], ["La", 0.9395, 0.511, 0.7059], ["O", 0.2417, 0.7175, 0.4894], ["La", 0.7111, 0.2697, 0.9192], ["La", 0.7805, 0.684, 0.9299], ["La", 0.531, 0.699, 0.8256], ["B", 0.3339, 0.7944, 0.6152], ["La", 0.0577, 0.1529, 0.8941], ["O", 0.6547, 0.5666, 0.5735], ["O", 0.5823, 0.0844, 0.6982], ["O", 0.844, 0.8524, 0.6179], ["La", 0.2871, 0.0147, 0.8177], ["O", 0.8297, 0.766, 0.8629], ["O", 0.0949, 0.1445, 0.9729], ["O", 0.0929, 0.9752, 0.703], ["La", 0.516, 0.5473, 0.9337], ["B", 0.0104, 0.8319, 0.916], ["O", 0.5543, 0.132, 0.8784], ["O", 0.3518, 0.4516, 0.6733], ["B", 0.6413, 0.4226, 0.8477]]}, "definitions": "The barrier for holes is the channel's valence edge less the insulator's, and that for electrons is the insulator's conduction edge less the channel's. By our own rule, the glass's valence edge passes over one filled level for every 20 anions, which in oxides usually puts it 0.2 to 0.7 eV under the highest, and with nitrogen can put it further. Its conduction edge passes over up to as many empty levels that are spread over fewer than ten atoms.", "run_times": ["r²SCAN and HSE06 on the channel's crystal in our DFT code (8 atoms): 46 s on 16 vCPUs (Intel Xeon).", "melt, quench and vibrations of the glass with PET-MAD, 6 runs (100 atoms): 1,218 to 2,133 s each on 4 vCPUs (AMD EPYC, Intel Xeon).", "r²SCAN relaxation of the glass in our DFT code, 6 runs (100 atoms): 133 to 934 s each on 16 vCPUs (AMD EPYC, Intel Xeon).", "levels of the glass in our DFT code, once with HSE06 and twice with dielectric-dependent PBE0, 6 runs (100 atoms): 219 to 405 s each on 16 vCPUs (AMD EPYC, Intel Xeon).", "melt and quench of the insulator on the channel with PET-MAD, 10 runs (225 atoms): 486 to 1,730 s each on 16 vCPUs (AMD EPYC, Intel Xeon).", "r²SCAN relaxation of the stack in our DFT code, 10 runs (225 atoms): 354 to 551 s each on 16 vCPUs (AMD EPYC)."]}